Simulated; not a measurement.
{"reaction": "W(NH2)6 → W(NH2)5 + NH2", "what": "Loss of NH2 from hexaamidotungsten as a radical, in the gas", "ligands": {"NH2": "amido"}, "about": "Each species is calculated as one uncharged molecule in vacuum, in its lowest form found, whatever its form in a real solid, liquid or vapour. Molecules are chosen to fill series, and some have never been made.", "series": ["Loss of X from WX6 as a radical, in the gas", "Loss of NH2 from W(NH2)Z5 as a radical, in the gas", "Loss of NH2 from W(NH2)ₙCl₆₋ₙ as a radical, in the gas"], "method": {"program": "The DFT code, in Gaussian basis sets, with all electrons and scalar relativity (X2C).", "structures": "Shapes, conformers and spins were searched with the learned potential OrbMol-v2. The lowest few of each spin were then relaxed in PBE0-D3(BJ), which also gave the harmonic vibrations. That used x2c-TZVPPall on C and H, and the energies' basis on other atoms.", "energies": "Single points on those structures, each with a search for lower electronic states, in x2c-TZVPPall (quadruple zeta from K on) with added diffuse functions, and with no counterpoise correction. Open shells are unrestricted, and so is a singlet where that lowers it. Each species has the spin that is lowest in ωB97M-V, which is the main method. ωB97M(2) is a double hybrid. Its second-order term can fail badly for a partly filled d shell, above all in the first row.", "CCSD(T)": "On restricted Hartree–Fock orbitals, in x2c-TZVPPall, plus MP2's change on going to x2c-QZVPPall with added diffuse functions. Hf to Hg instead have cc-pwCVTZ-PP and cc-pwCVQZ-PP, with core potentials. The valence is correlated, with any shells just under it, and the rest is frozen. It isn't extrapolated to a complete basis.", "thermal_terms": "An ideal gas at 1 bar, of rigid rotors with PBE0-D3(BJ)'s unscaled harmonic vibrations. The entropy of modes under about 100 cm⁻¹ is damped by Grimme's formula. Only one conformer counts, so entropies and free energies of floppy molecules are rough. All the methods share these terms, and the spin–orbit shift.", "charges_and_bond_orders": "Intrinsic charges and spin populations come from the DFT code's own form of intrinsic atomic orbitals, and bond orders are Wiberg–Mayer indices in similar orbitals.", "spin_orbit_coupling": "Its shift is that of self-consistent two-component PBE0, in a triple-zeta basis with spin–orbit core potentials on heavy atoms. A light degenerate radical has its first-order lowering instead, and a free F, Cl or Br atom has its hydride's shift plus that lowering (an atom's from the DFT code's built-in PBE atom)."}, "check_against_measurements": "This reaction counts as unchecked, as the check had too few cases like it. On 30 measured transition metals' bond enthalpies (nearly all to F, Cl or methyl, and none of them to Zr or Hf), ωB97M-V is off by a mean of 18 kJ/mol (4.8%), and passes the marks that were set beforehand.", "check_of_the_search": "Of 139 random reactions that were searched again, with 2.5 times the effort and other random starts, 0 of 263 species and 2 of 32 saddles came out over 4 kJ/mol lower. The largest fall in a barrier was 41 kJ/mol (13%). The reaction enthalpies moved by a mean of 0.1 kJ/mol (0.04%). That leaves out 1 whose repeat hadn't ended.", "products_less_reactants": {"enthalpy_at_298_K_kJ_per_mol": {"ωB97M-V": 205.7, "PBE0-D3(BJ)": 214.0, "r²SCAN-D4": 226.2, "ωB97M(2)": 230.0, "CCSD(T)": 221.8}, "agreement": "The 5 values agree on its sign. They span 24 kJ/mol, or 12% of ωB97M-V's.", "its_parts_kJ_per_mol": {"ωB97M-V electronic energy": 227.0, "spin–orbit shift": -1.0, "PBE0-D3(BJ) zero-point energy": -29.4, "heating to 298 K": 9.1}, "PBE0-D3(BJ)_entropy_at_298_K_J_per_mol_K": 201, "ωB97M-V_Gibbs_energy_at_1_bar_kJ_per_mol": {"298 K": 146, "500 K": 105, "700 K": 65}, "D3(BJ)_dispersion's_part_of_PBE0's_value_kJ_per_mol": 11.1}, "the_broken_bond_in_PBE0-D3(BJ)": {"ligand": "NH2", "distances_Å": {"W–N": 1.988}, "bond_order": 0.93, "relaxed_force_constant_N_per_m": 311, "ligand's_intrinsic_charge_e": -0.29, "ligand's_Bader_charge_e": -0.48, "electronic_energy_to_part_the_unrelaxed_fragments_kJ_per_mol": 393, "their_relaxation_afterwards_kJ_per_mol": {"the rest": -152, "the ligand": -5}}, "ceilings_on_the_rate": {"method": "A rough ceiling, as no path was searched: the equilibrium constant, times the rate at which the two products would rejoin if every collision of hard spheres 5 Å across did so, and at most kT/h. A barrier to rejoining, a change of spin or the need to line up makes the real rate lower, perhaps by powers of ten. It's the forward rate alone, in the high-pressure limit, so a small molecule at a reactor's pressure can be far slower, and a surface far faster. The rates aren't checked against measurements, and an error of 10 kJ/mol changes one 8-fold at 300 °C. The methods share their entropies, whose error can be tenfold too, and isn't in the spread.", "200 °C": {"log10_of_the_rate_per_s": {"ωB97M-V": -2.2, "PBE0-D3(BJ)": -3.1, "r²SCAN-D4": -4.5, "ωB97M(2)": -4.9, "CCSD(T)": -4.0}, "spread_across_methods_in_powers_of_ten": 2.7, "in_ωB97M-V": {"set_by": "the products' parting", "ΔH_kJ_per_mol": 206, "log10_of_the_prefactor_of_exp(−ΔH/RT)_per_s": 20.6}}, "300 °C": {"log10_of_the_rate_per_s": {"ωB97M-V": 1.7, "PBE0-D3(BJ)": 0.9, "r²SCAN-D4": -0.2, "ωB97M(2)": -0.5, "CCSD(T)": 0.2}, "spread_across_methods_in_powers_of_ten": 2.2, "in_ωB97M-V": {"set_by": "the products' parting", "ΔH_kJ_per_mol": 206, "log10_of_the_prefactor_of_exp(−ΔH/RT)_per_s": 20.5}}, "400 °C": {"log10_of_the_rate_per_s": {"ωB97M-V": 4.4, "PBE0-D3(BJ)": 3.8, "r²SCAN-D4": 2.8, "ωB97M(2)": 2.6, "CCSD(T)": 3.2}, "spread_across_methods_in_powers_of_ten": 1.9, "in_ωB97M-V": {"set_by": "the products' parting", "ΔH_kJ_per_mol": 205, "log10_of_the_prefactor_of_exp(−ΔH/RT)_per_s": 20.4}}}, "species": [{"species": "W(NH2)6", "name": "hexaamidotungsten", "formula": "H12N6W", "spin": "singlet", "starts_relaxed": {"by the learned potential": 48, "by DFT, until clearly higher": 1}, "in_PBE0-D3(BJ)": {"bonds_to_the_centre": [{"ligand": "NH2", "count": 6, "distances_Å": {"W–N": 1.988}, "bond_order": 0.93, "relaxed_force_constant_N_per_m": 311, "ligand's_intrinsic_charge_e": -0.29}], "angles_degrees": {"N–W–N": [78, 87, 113, 154]}, "centre's_charge_e": {"intrinsic": 1.75, "Bader": 2.88}, "dipole_moment_D": 0.0, "highest_filled_level_eV": -6.32, "orbital_gap_eV": 5.04, "zero_point_energy_kJ_per_mol": 416.3, "entropy_at_298_K_J_per_mol_K": 408, "strongest_harmonic_infrared_bands_[cm⁻¹,km/mol]": [[507, 493], [622, 269], [645, 262], [1531, 172], [1553, 155]], "atoms_Å": "W 0.000 0.000 0.000; N -0.256 -1.706 0.987; H -0.298 -2.612 0.549; H -0.098 -1.779 1.978; N -0.985 -1.092 -1.337; H -1.659 -1.803 -1.102; H -1.055 -0.819 -2.303; N 0.647 1.110 -1.516; H 1.440 0.874 -2.092; H 0.073 1.816 -1.945; N 0.235 0.882 1.765; H -0.525 1.188 2.350; H 1.101 0.832 2.277; N -1.593 1.187 0.070; H -2.362 1.088 -0.572; H -1.617 2.074 0.547; N 1.951 -0.379 0.031; H 2.660 0.278 -0.252; H 2.340 -1.138 0.565"}}, {"species": "W(NH2)5", "name": "pentaamidotungsten", "formula": "H10N5W", "spin": "doublet", "⟨S²⟩_in_ωB97M-V": 0.755, "starts_relaxed": {"by the learned potential": 40, "by DFT, until clearly higher": 1}, "in_PBE0-D3(BJ)": {"bonds_to_the_centre": [{"ligand": "NH2", "count": 2, "distances_Å": {"W–N": 1.959}, "bond_order": 0.93, "relaxed_force_constant_N_per_m": 352, "ligand's_intrinsic_charge_e": -0.34}, {"ligand": "NH2", "count": 2, "distances_Å": {"W–N": 1.983}, "bond_order": 0.93, "relaxed_force_constant_N_per_m": 326, "ligand's_intrinsic_charge_e": -0.33}, {"ligand": "NH2", "count": 1, "distances_Å": {"W–N": 1.945}, "bond_order": 0.98, "relaxed_force_constant_N_per_m": 383, "ligand's_intrinsic_charge_e": -0.3}], "angles_degrees": {"N–W–N": [88, 95, 117, 126, 170]}, "centre's_charge_e": {"intrinsic": 1.64, "Bader": 2.61}, "centre's_intrinsic_spin_population": 1.01, "dipole_moment_D": 0.22, "highest_filled_level_eV": -5.32, "orbital_gap_eV": 3.99, "zero_point_energy_kJ_per_mol": 336.5, "entropy_at_298_K_J_per_mol_K": 415, "strongest_harmonic_infrared_bands_[cm⁻¹,km/mol]": [[399, 280], [429, 130], [578, 370], [678, 216], [1573, 139]], "atoms_Å": "W 0.000 0.000 0.000; N 1.748 0.540 0.698; H 2.594 0.001 0.595; H 1.956 1.457 1.064; N 0.866 -1.653 -0.669; H 1.729 -2.049 -0.319; H 0.600 -2.162 -1.502; N -1.195 -0.920 1.228; H -1.213 -1.919 1.341; H -1.859 -0.445 1.816; N -0.653 1.817 0.449; H -1.367 2.328 -0.054; H -0.238 2.441 1.129; N -0.656 0.300 -1.821; H -0.459 -0.305 -2.604; H -1.096 1.151 -2.134"}}, {"species": "NH2", "name": "aminyl radical", "formula": "H2N", "smiles": "[NH2]", "spin": "doublet", "⟨S²⟩_in_ωB97M-V": 0.753}], "run_times": ["search over shapes, conformers and spins, with the learned potential OrbMol-v2, 3 runs (3 to 19 atoms): 13 to 216 s each on 4 vCPUs (AMD EPYC).", "PBE0-D3(BJ) relaxations and vibrations, in the DFT code, 2 runs (16 to 19 atoms): 402 to 451 s each on 8 vCPUs (AMD EPYC).", "single points in four functionals, with PBE0's charges and bond orders, in the DFT code, 2 runs (16 to 19 atoms): 180 to 217 s each on 8 vCPUs (AMD EPYC).", "PBE0-D3(BJ) relaxations and vibrations, in the DFT code (3 atoms): 11 s on 4 vCPUs (AMD EPYC).", "single points in four functionals, with PBE0's charges and bond orders, in the DFT code (3 atoms): 13 s on 4 vCPUs (AMD EPYC).", "PBE0 single points without and with spin–orbit coupling, in the DFT code (19 atoms): 19 s on 8 vCPUs (AMD EPYC).", "CCSD(T) in a triple-zeta basis, and MP2 in a quadruple-zeta one, in the DFT code, 2 runs (16 to 19 atoms): 365 to 743 s each on 32 vCPUs (AMD EPYC).", "PBE0 single points without and with spin–orbit coupling, in the DFT code, 2 runs (3 to 16 atoms): 6 to 101 s each on 4 vCPUs (AMD EPYC).", "CCSD(T) in a triple-zeta basis, and MP2 in a quadruple-zeta one, in the DFT code, in which at least one calculation stopped for want of memory (16 atoms): 83 s on 16 vCPUs (AMD EPYC).", "CCSD(T) in a triple-zeta basis, and MP2 in a quadruple-zeta one, in the DFT code (3 atoms): 6 s on 4 vCPUs (AMD EPYC).", "PBE0-D3(BJ) single points of the two unrelaxed fragments, in the DFT code (16 atoms): 40 s on 4 vCPUs (AMD EPYC)."]}